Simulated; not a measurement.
{"formula": "Li3Nb4VO12", "space_group": "P1", "property": "plasma frequency and Fermi velocity", "method": {"name": "r²SCAN+U (U = 1 eV on V)", "program": "The DFT code and BoltzTraP2 26.3.1", "known_error": "In our tests on 28 metals, its plasma frequencies missed the measured ones by 13% in the median and were mostly too high, most of all in the magnets Fe and FeSn, at 1.7 and 2.6 times the measured."}, "notes": ["BoltzTraP2 interpolated the bands from 487 irreducible k-points. The sums over the Fermi surface are at 300 K, without spin–orbit coupling. The plasma frequency is Drude's, unscreened. All electrons are taken to have one mean free path λ, which isn't calculated. Correlations that make electrons heavier are left out.", "These figures depend on the U, and this method can leave a real Mott insulator metallic.", "These are the figures of the magnetic order that is given, and can change much with that order.", "The remaining notes are on the crystal's structure and ground state.", "r²SCAN+U can choose the wrong magnetic order, or give one to a crystal that really has none."], "caution": "The crystal's structure or ground state is in some doubt; see the notes after the results.", "structure": {"cell": {"a": 5.151, "b": 5.548, "c": 7.551, "alpha": 95.49, "beta": 90.03, "gamma": 90.2}, "sites": [["Li", "1a", 0, 0, 0], ["Li", "1a", 0.0036, 0.9986, 0.5051], ["Li", "1a", 0.4992, 0.5009, 0.506], ["Nb", "1a", 0.0044, 0.5623, 0.7111], ["Nb", "1a", 0.4977, 0.0694, 0.2238], ["Nb", "1a", 0.5077, 0.0615, 0.7165], ["Nb", "1a", 0.9969, 0.5783, 0.2183], ["V", "1a", 0.4976, 0.4627, 0.0207], ["O", "1a", 0.1314, 0.6007, 0.9572], ["O", "1a", 0.177, 0.9044, 0.2668], ["O", "1a", 0.1959, 0.2834, 0.6367], ["O", "1a", 0.3029, 0.7835, 0.6408], ["O", "1a", 0.3222, 0.407, 0.2674], ["O", "1a", 0.3666, 0.1041, 0.9588], ["O", "1a", 0.6289, 0.0967, 0.4617], ["O", "1a", 0.6771, 0.4142, 0.7706], ["O", "1a", 0.6858, 0.7757, 0.1356], ["O", "1a", 0.8056, 0.2784, 0.1355], ["O", "1a", 0.8197, 0.91, 0.7665], ["O", "1a", 0.8719, 0.5984, 0.4601]], "relaxed_in": "r²SCAN+U (U = 1 eV on V)", "starting_structure": "a calculated one from the Materials Project"}, "values": {"plasma_frequency_eV": 1.42, "rms_fermi_velocity_1e5_m_per_s": 2.0, "resistivity_times_mean_free_path_1e-16_ohm_m2": 51.5, "lowest_plasma_frequency_eV": 1.13, "highest_plasma_frequency_eV": 1.66, "resistivity_times_mean_free_path_along_best_axis_1e-16_ohm_m2": 37.8, "resistivity_times_mean_free_path_along_worst_axis_1e-16_ohm_m2": 75.2, "spin_polarisation_of_current_percent": -97}, "ground_state": {"method": "r²SCAN+U", "program": "dft", "energy_above_hull_meV_per_atom": 30, "magnetic_order": "ferromagnetic"}, "notes_on_the_results": {"notes": ["The plasma frequency is 1.66 eV at 10° from [01−1], 1.41 at 14° from [111] and 1.13 at 20° from [1−10], with a root mean square of 1.42.", "The resistivity times λ is 37.8 × 10⁻¹⁶ Ω m² at 14° from [01−1], 54.2 at 23° from [110] and 75.2 at 17° from [1−10], with a harmonic mean of 51.5.", "The mean plasma frequency is 0.19 eV for the majority spin and 1.41 eV for the minority spin, which add in squares. In these sums the two spins have 0.01 and 0.20 states per eV and atom, with root-mean-square velocities of 1.19 and 2.03 × 10⁵ m/s. With one relaxation time, the current's spin polarisation is 97%, in favour of the minority spin.", "The remaining notes are on the crystal's structure and ground state.", "The ground state's Fermi level lies about 0.5 eV above a gap of about 0.5 eV, with 1 electron between them for every 20 atoms.", "The crystal comes out as a metal with its U, which suits insulators: a U favours moments, and an order of charges or orbitals that would open a gap can be missed."]}, "run_times": {"this_property": ["r²SCAN+U single point with band energies, 3 runs (20 atoms, 512 k-points, spin-polarised): from 76 s (bands at 487 k-points) to 3.2 min (bands at 320 k-points) on 16 vCPUs, summing to 6.0 min.", "BoltzTraP2, band interpolation and Boltzmann transport, 2 runs (20 atoms, 8 bands): 2 s (176 irreducible k-points) and 3 s (487 irreducible k-points) on 4 vCPUs (AMD EPYC).", "Together these used 97 vCPU-minutes."]}}